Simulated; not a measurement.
{"formula": "CsTl2Sc3F12", "space_group": "R-3m", "property": "relaxed structure and formation energy", "method": {"name": "r²SCAN", "program": "our DFT code", "known_error": "On oxides and halides in our tests, it missed measured formation enthalpies by 0.07 eV per atom and volumes by 1% on average. Its competing phases and elements may have used any of our builds. Put on one zero, their energies agreed within 0.13 meV per atom in nine of ten, but about one magnetic run in fifty ended in another state."}, "notes": ["A learned potential took the relaxation's first steps, and DFT finished it. No distortion of lower symmetry was looked for, except any that an order of spins or orbitals brings, so the crystal may be unstable against one.", "The values with spin–orbit coupling rest on a further run, with no atom moved. All the others leave it out. In our tests on six compounds, our DFT code and VASP differed by 0.01 eV per atom on average in the coupling's effect on the formation energy.", "The hull is built from a list of measured and predicted phases of these elements, in the same method. Most of those were relaxed by a learned potential and then loosely by DFT, which in a few left the potential's cell as it was.", "In our tests the cohesive energies of 22 transition metals missed by 0.4 eV per atom on average, and a compound carries its elements' errors in proportion.", "Without spin–orbit coupling, which lowers free atoms of Tl, Pb, Bi and Po, the cohesive energy is too high.", "A label such as F1 counts that element's sites, in the structure's order.", "The formation energy is relative to bcc Cs, hcp Tl, hcp Sc (ferromagnetic in r²SCAN, unlike the real metal; the moments lower that metal by about 40 meV per Sc atom) and F₂ molecules.", "Our list of phases has no other structure of this formula, so none was compared.", "The gap of a halide in r²SCAN is typically 25 to 35% too narrow, by our tests.", "With spin–orbit coupling a gap in r²SCAN is usually too narrow, so it needn't be nearer the real one than the gap without."], "values": {"formation_energy_eV_per_atom": -3.62, "energy_above_hull_meV_per_atom": 16, "cohesive_energy_eV_per_atom": 5.15, "band_gap_eV": 5.79, "gap_is_direct": true, "least_direct_gap_eV": 5.79, "density_g_per_cm3": 4.41, "volume_Å3_per_atom": 18.93, "magnetic_order": "none", "formation_energy_with_spin_orbit_eV_per_atom": -3.6, "band_gap_with_spin_orbit_eV": 5.46, "least_direct_gap_with_spin_orbit_eV": 5.46, "dimensions_of_bonding": 3, "is_polar": false, "nearest_neighbours_Å": {"Sc–F": 1.98, "Tl–F": 2.51, "Cs–F": 2.99}, "neighbours": {"Cs": "12 F (6 at 2.99 and 6 at 3.31 Å)", "Tl": "3 F at 2.51 Å [distorted TlF₃ trigonal pyramid]", "Sc": "6 F (2 at 1.98 and 4 at 2.05 Å) [ScF₆ octahedron]", "F1": "2 Sc at 2.05 Å (145° apart) and 1 Cs at 3.31 Å", "F2": "1 Sc at 1.98 Å, 1 Tl at 2.51 Å (Sc–F–Tl 147°) and 1 Cs at 2.99 Å"}, "shortest_distances_of_other_pairs_Å": {"Sc–Sc": 3.9, "Cs–Sc": 3.94}, "lowest_mixture_of_other_formulas": [{"formula": "TlScF4", "space_group": "C2/c", "share_of_atoms": 0.667, "formation_energy_eV_per_atom": -3.505, "structure_is_from": "Alexandria"}, {"formula": "CsScF4", "space_group": "Pmmn", "share_of_atoms": 0.333, "formation_energy_eV_per_atom": -3.9, "structure_is_by_analogy": true}], "energy_above_that_mixture_meV_per_atom": 16}, "structure": {"cell": {"a": 7.797, "c": 19.421}, "sites": [["Cs", "3a", 0, 0, 0], ["Tl", "6c", 0, 0, 0.3557], ["Sc", "9d", 0.5, 0, 0.5], ["F", "18h", 0.1209, 0.8791, 0.1481], ["F", "18h", 0.1343, 0.8657, 0.734]], "relaxed_in": "r²SCAN", "before_relaxation": {"source": "a calculated one from the Alexandria database", "space_group": "R-3m", "cell": {"a": 7.917, "c": 19.815}, "sites": [["Cs", "3a", 0, 0, 0], ["Tl", "6c", 0, 0, 0.3528], ["Sc", "9d", 0.5, 0, 0.5], ["F", "18h", 0.1206, 0.8794, 0.1501], ["F", "18h", 0.1376, 0.8624, 0.7346]]}}, "notes_on_the_results": {"notes": ["Through its 3 F, Tl shares corners with 3 Sc. Through its 6 F, Sc shares corners with 2 Tl and 4 Sc (Sc–F–Sc 145°). That count leaves out Cs.", "No moments survive from a start with parallel spins.", "The band gap is direct, at Γ."]}, "run_times": {"relaxation_and_ground_state": ["The learned potential PET-MAD, first guess at the structure, which DFT may not use (18 atoms): 11 s on 4 vCPUs (AMD EPYC).", "Our DFT code, r²SCAN single point, 2 runs (18 atoms): 5 s (16 k-points) and 9 s (3×3×3 k-mesh, spin-polarised) on 4 vCPUs (AMD EPYC).", "Our DFT code, r²SCAN relaxation (18 atoms, 3×3×3 k-mesh, 6 steps): 16 s on 4 vCPUs (Intel Xeon).", "Our DFT code, r²SCAN relaxation (18 atoms, 5×5×5 k-mesh, 2 steps): 6 s on 16 vCPUs (AMD EPYC).", "Our DFT code, r²SCAN single point with band energies (18 atoms, 3×3×3 k-mesh, bands at 39 k-points): 6 s on 16 vCPUs (AMD EPYC).", "Our DFT code, r²SCAN single point with band energies, 2 runs (18 atoms, 3×3×3 k-mesh): 9 s (bands at 18 k-points) and 9 s (bands at 15 k-points) on 4 vCPUs (AMD EPYC).", "Our DFT code, r²SCAN+SOC single point with band energies, 2 runs (18 atoms, 16 k-points): 5 s (bands at 9 k-points) and 15 s (with a search for the band edges over many further k-points) on 16 vCPUs.", "Together these used 12 vCPU-minutes."]}}